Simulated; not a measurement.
{"material": "amorphous Si₀.₈Sm₀.₂O₁.₉ on 4H-SiC", "family": "amorphous insulators on GaN and silicon carbide", "design": {"channel": "4H-SiC", "host": "Si", "guest": "Sm", "share": 0.2, "nitrogen": 0}, "what": "one cell of amorphous Si₀.₈Sm₀.₂O₁.₉", "formula": "Sm8O76Si32", "method": "Quenched from the melt with the learned potential PET-MAD, which also gave the vibrations, and relaxed with its cell in r²SCAN (our DFT code). The gap with vibrations is from one snapshot, so its difference from the gap at rest is noisy. A gap is at Γ. It passes over one filled level for every 20 anions, and up to as many empty ones that are spread over fewer than ten atoms. The optical permittivity is from r²SCAN in VASP.", "check_against_measurements": {"summary": "Barriers for holes were compared with 18 photoemission values from three groups, mostly of simple oxides on GaN. A change of insulator within one group's values was 0.63 eV off, against 1.03 eV for predicting no change, but among the metal oxides alone it was hardly better than predicting no change. Barriers for electrons failed the same check (1.6 eV off, no better than no change), and oxynitrides, the interface's own dipole and the other properties are unchecked.", "properties": {"barrier for holes": {"bar": "missed, with an error in a change of 0.63 eV, where 0.5 was allowed and predicting no change gives 1.03", "least_change_taken_as_resolved": "0.65 eV"}}, "failed": {"barrier for electrons": "an error in a change of 1.63 eV, against a bar of 0.50 and 1.60 for predicting no change"}}, "known_limit": "Against 12 measured cases on GaN and SiC, ten of this method's conduction edges were within about 0.8 eV, as often high as low. MgO's was about 3 eV too low, and that of an oxide of Al and Ti 1.5 eV too high. So a change in the barrier for electrons between insulators was no better than predicting none. Where our DFT code holds a lanthanide's 4f shell in the core, it uses pslibrary's PAW files with an added f projector. That projector was set by agreement with VASP, so a repeat in VASP isn't wholly independent.", "caveats": ["The learned potential treated Sm as Y. DFT has Sm with its 4f shell in the core, so the edges leave out any 4f levels.", "By our own rule, a cell is partly crystallised if its cations' strongest Bragg peak is over half a perfect crystal's. Glassy ones have 0.15 to 0.4 of it, and some lie between.", "The hybrid's gaps of these glasses can miss those of real films by about 2 eV either way. Silica's is 9.9 eV against a measured 8.9 (Afanas'ev and Stesmans, 2000), and MgO's barriers on GaN are 2.3 eV for holes and 0.1 for electrons, against a measured 1.2 and 2.8 (Supardan and colleagues, 2019)."], "quench_ps": 14.1, "partly_crystallised": false, "density_g_cm3": 3.127, "optical_permittivity_zz": 2.388, "gap_ev": {"r2scan": 5.057, "hse06": 6.14, "dielectric_dependent_pbe0": 8.563, "dielectric_dependent_pbe0_with_vibrations": 8.126}, "cations": {"Si": {"anions_around": 4.0, "median_bond_angstrom": 1.628}, "Sm": {"anions_around": 6.25, "median_bond_angstrom": 2.396}}, "largest_force_left_ev_angstrom": 0.045, "structure_from_learned_potential": {"lattice_angstrom": [[11.978, 0.0, 0.0], [0.0, 11.978, 0.0], [0.0, 0.0, 11.978]], "sites_fractional": [["O", 0.8684, 0.9461, 0.9735], ["Si", 0.5109, 0.1062, 0.5039], ["O", 0.8113, 0.7581, 0.8522], ["O", 0.7936, 0.3655, 0.865], ["Si", 0.8041, 0.327, 0.7358], ["O", 0.6623, 0.8847, 0.9411], ["Sm", 0.8474, 0.5214, 0.972], ["O", 0.9895, 0.5762, 0.5968], ["Si", 0.4785, 0.8962, 0.4017], ["O", 0.3693, 0.7095, 0.881], ["O", 0.279, 0.0482, 0.7272], ["Si", 0.5582, 0.49, 0.0845], ["O", 0.2383, 0.3498, 0.1902], ["Sm", 0.5794, 0.0302, 0.9786], ["O", 0.0422, 0.0812, 0.3358], ["O", 0.7993, 0.7517, 0.0663], ["Si", 0.1142, 0.8192, 0.7544], ["Si", 0.5672, 0.3104, 0.6426], ["O", 0.6869, 0.2702, 0.6942], ["Sm", 0.1504, 0.5231, 0.1291], ["O", 0.1008, 0.2013, 0.5788], ["O", 0.4621, 0.0912, 0.8285], ["O", 0.3939, 0.7423, 0.0957], ["O", 0.2766, 0.5684, 0.0258], ["O", 0.6896, 0.5027, 0.0476], ["Sm", 0.0405, 0.7485, 0.4836], ["O", 0.4364, 0.0262, 0.4203], ["O", 0.0017, 0.2913, 0.416], ["Si", 0.3655, 0.7577, 0.7559], ["O", 0.838, 0.1506, 0.3598], ["O", 0.8084, 0.6719, 0.6537], ["Si", 0.7983, 0.6271, 0.3795], ["O", 0.1368, 0.9261, 0.1908], ["O", 0.1246, 0.4115, 0.5722], ["O", 0.4815, 0.9514, 0.0982], ["O", 0.4068, 0.3832, 0.3317], ["O", 0.1905, 0.7759, 0.3638], ["Si", 0.7294, 0.7486, 0.1839], ["Sm", 0.2464, 0.238, 0.0379], ["O", 0.1373, 0.5369, 0.7553], ["O", 0.5986, 0.4285, 0.5763], ["Si", 0.4779, 0.8307, 0.1529], ["Si", 0.9729, 0.2783, 0.0763], ["O", 0.5935, 0.2115, 0.9174], ["Si", 0.8629, 0.0555, 0.0548], ["Si", 0.1139, 0.3034, 0.4927], ["Sm", 0.7032, 0.2974, 0.0281], ["O", 0.7567, 0.6313, 0.2489], ["O", 0.8757, 0.3722, 0.0728], ["O", 0.8382, 0.9094, 0.4757], ["O", 0.4141, 0.6682, 0.6682], ["Si", 0.7589, 0.779, 0.7267], ["O", 0.7628, 0.5194, 0.4536], ["O", 0.9095, 0.2463, 0.7019], ["Si", 0.847, 0.9839, 0.5929], ["Si", 0.1187, 0.5354, 0.62], ["O", 0.8042, 0.902, 0.6896], ["O", 0.928, 0.5641, 0.8037], ["O", 0.9782, 0.2445, 0.2081], ["O", 0.7705, 0.8478, 0.2698], ["Si", 0.7847, 0.8394, 0.9587], ["Si", 0.8812, 0.562, 0.6754], ["O", 0.9333, 0.1642, 0.0105], ["Si", 0.4095, 0.0115, 0.7288], ["Si", 0.6836, 0.4121, 0.4672], ["O", 0.4817, 0.5739, 0.4188], ["O", 0.2391, 0.7852, 0.7165], ["O", 0.1839, 0.6247, 0.5447], ["O", 0.0376, 0.5505, 0.9752], ["O", 0.6153, 0.9066, 0.416], ["O", 0.7707, 0.0924, 0.5684], ["O", 0.7518, 0.2984, 0.4841], ["O", 0.7193, 0.7246, 0.4423], ["Si", 0.5035, 0.4767, 0.3259], ["Si", 0.1788, 0.054, 0.8247], ["O", 0.7355, 0.1026, 0.0662], ["O", 0.4916, 0.5664, 0.9947], ["O", 0.2195, 0.3084, 0.4096], ["O", 0.1161, 0.9345, 0.8223], ["O", 0.036, 0.8161, 0.6461], ["Si", 0.0233, 0.977, 0.2508], ["O", 0.0846, 0.1437, 0.7833], ["Si", 0.7461, 0.1662, 0.4577], ["Si", 0.1196, 0.8005, 0.2499], ["O", 0.63, 0.7689, 0.7037], ["Si", 0.3813, 0.6459, 0.9988], ["O", 0.1046, 0.6937, 0.1758], ["Si", 0.0575, 0.5955, 0.8506], ["O", 0.6228, 0.1236, 0.4258], ["O", 0.82, 0.4435, 0.6632], ["O", 0.4397, 0.8007, 0.4881], ["O", 0.926, 0.6521, 0.3898], ["Si", 0.0118, 0.1599, 0.6727], ["O", 0.4834, 0.3123, 0.7472], ["O", 0.4257, 0.8822, 0.7608], ["Si", 0.9641, 0.1936, 0.3302], ["O", 0.0036, 0.8567, 0.3164], ["O", 0.6152, 0.4042, 0.3528], ["O", 0.4376, 0.8456, 0.2833], ["O", 0.2191, 0.0892, 0.9458], ["Sm", 0.3156, 0.6608, 0.4254], ["O", 0.6002, 0.7685, 0.1586], ["O", 0.965, 0.0406, 0.6245], ["Si", 0.4748, 0.2306, 0.8563], ["O", 0.5194, 0.5381, 0.2071], ["O", 0.5028, 0.2356, 0.5483], ["Si", 0.2735, 0.3904, 0.3131], ["O", 0.4888, 0.0385, 0.6209], ["O", 0.0883, 0.3267, 0.0317], ["O", 0.5467, 0.3567, 0.0892], ["Sm", 0.5576, 0.6768, 0.5705], ["O", 0.3758, 0.2747, 0.93], ["O", 0.2368, 0.5219, 0.3183], ["Si", 0.7375, 0.8545, 0.4005], ["O", 0.9232, 0.0132, 0.1693], ["O", 0.0737, 0.7274, 0.8475]]}, "structure_after_r2scan": {"lattice_angstrom": [[12.611, -0.244, 0.259], [-0.244, 11.612, -0.1], [0.259, -0.1, 12.041]], "sites_fractional": [["O", 0.8559, 0.9545, 0.9608], ["Si", 0.5296, 0.092, 0.5166], ["O", 0.8051, 0.7467, 0.8566], ["O", 0.8061, 0.3781, 0.8592], ["Si", 0.8176, 0.335, 0.7315], ["O", 0.6578, 0.8775, 0.9352], ["Sm", 0.8467, 0.5499, 0.9666], ["O", 0.0082, 0.5798, 0.5854], ["Si", 0.4724, 0.8816, 0.4232], ["O", 0.3641, 0.7106, 0.9203], ["O", 0.2919, 0.0491, 0.7196], ["Si", 0.5645, 0.4857, 0.0864], ["O", 0.2357, 0.3284, 0.1812], ["Sm", 0.5659, 0.0209, 0.9807], ["O", 0.0395, 0.1029, 0.3028], ["O", 0.7883, 0.7676, 0.0701], ["Si", 0.1329, 0.8255, 0.7629], ["Si", 0.59, 0.3156, 0.6452], ["O", 0.7022, 0.2823, 0.6936], ["Sm", 0.1262, 0.5171, 0.1344], ["O", 0.0797, 0.1951, 0.5514], ["O", 0.4592, 0.1026, 0.8329], ["O", 0.3894, 0.7046, 0.1345], ["O", 0.2746, 0.5325, 0.0333], ["O", 0.6839, 0.5154, 0.034], ["Sm", 0.0451, 0.759, 0.4818], ["O", 0.4519, 0.0195, 0.4318], ["O", 0.0111, 0.3127, 0.3987], ["Si", 0.3679, 0.7563, 0.7929], ["O", 0.8538, 0.1407, 0.3874], ["O", 0.8451, 0.6863, 0.6482], ["Si", 0.8051, 0.6237, 0.3705], ["O", 0.1127, 0.9309, 0.1653], ["O", 0.1334, 0.4111, 0.5653], ["O", 0.4722, 0.9238, 0.1048], ["O", 0.3975, 0.3804, 0.3114], ["O", 0.1754, 0.7853, 0.3369], ["Si", 0.721, 0.754, 0.1892], ["Sm", 0.2506, 0.3018, 0.0006], ["O", 0.1432, 0.5467, 0.7419], ["O", 0.6122, 0.4369, 0.5742], ["Si", 0.4771, 0.8068, 0.1684], ["Si", 0.9525, 0.2952, 0.0848], ["O", 0.6084, 0.2094, 0.9069], ["Si", 0.8469, 0.0591, 0.053], ["Si", 0.1131, 0.3059, 0.4783], ["Sm", 0.7143, 0.2968, 0.0254], ["O", 0.7658, 0.6384, 0.2425], ["O", 0.8741, 0.4007, 0.073], ["O", 0.8125, 0.9111, 0.4876], ["O", 0.4231, 0.6644, 0.7127], ["Si", 0.7663, 0.7661, 0.7271], ["O", 0.7702, 0.499, 0.4185], ["O", 0.916, 0.2479, 0.7018], ["Si", 0.8339, 0.9847, 0.6041], ["Si", 0.1311, 0.5428, 0.6065], ["O", 0.7953, 0.902, 0.7041], ["O", 0.9426, 0.5673, 0.7929], ["O", 0.9257, 0.2602, 0.2139], ["O", 0.7432, 0.857, 0.2831], ["Si", 0.7745, 0.842, 0.9552], ["Si", 0.9031, 0.5682, 0.6662], ["O", 0.9057, 0.1822, 0.0133], ["Si", 0.4127, 0.0129, 0.7391], ["Si", 0.6788, 0.4077, 0.4544], ["O", 0.4663, 0.5689, 0.4167], ["O", 0.2526, 0.7811, 0.7486], ["O", 0.1952, 0.6337, 0.5279], ["O", 0.0458, 0.5456, 0.9617], ["O", 0.5976, 0.8637, 0.4534], ["O", 0.7693, 0.1004, 0.5911], ["O", 0.7378, 0.2913, 0.4745], ["O", 0.7242, 0.7072, 0.445], ["Si", 0.497, 0.4701, 0.3247], ["Si", 0.1871, 0.072, 0.8077], ["O", 0.7233, 0.0917, 0.0706], ["O", 0.4828, 0.5479, 0.0063], ["O", 0.219, 0.2996, 0.4003], ["O", 0.1326, 0.9465, 0.8299], ["O", 0.0759, 0.8252, 0.6474], ["Si", 0.0099, 0.9873, 0.2316], ["O", 0.0946, 0.1458, 0.7533], ["Si", 0.7519, 0.1555, 0.4706], ["Si", 0.0975, 0.8086, 0.2353], ["O", 0.6495, 0.7299, 0.6996], ["Si", 0.3766, 0.6213, 0.0203], ["O", 0.075, 0.6948, 0.166], ["Si", 0.0636, 0.598, 0.8412], ["O", 0.6416, 0.088, 0.4401], ["O", 0.8382, 0.4483, 0.6505], ["O", 0.4091, 0.7938, 0.5054], ["O", 0.9253, 0.6548, 0.388], ["Si", 0.0082, 0.1576, 0.6609], ["O", 0.5066, 0.3216, 0.7487], ["O", 0.427, 0.8878, 0.7939], ["Si", 0.9578, 0.2063, 0.3281], ["O", 0.993, 0.8705, 0.3098], ["O", 0.5938, 0.3925, 0.3609], ["O", 0.4428, 0.827, 0.3018], ["O", 0.2221, 0.1381, 0.9164], ["Sm", 0.3113, 0.6705, 0.3818], ["O", 0.5968, 0.757, 0.1648], ["O", 0.9533, 0.0331, 0.6236], ["Si", 0.4957, 0.2411, 0.8592], ["O", 0.5336, 0.5362, 0.2118], ["O", 0.5325, 0.2267, 0.556], ["Si", 0.2706, 0.3784, 0.2982], ["O", 0.4975, 0.024, 0.6321], ["O", 0.0712, 0.3346, 0.0551], ["O", 0.5635, 0.3486, 0.0991], ["Sm", 0.5351, 0.6674, 0.5773], ["O", 0.4129, 0.2968, 0.9414], ["O", 0.2288, 0.5109, 0.3034], ["Si", 0.7215, 0.8435, 0.4162], ["O", 0.9091, 0.0138, 0.1591], ["O", 0.0731, 0.7352, 0.8497]]}, "run_times": ["r²SCAN and HSE06 on the channel's crystal in our DFT code (8 atoms): 8 s on 16 vCPUs (Intel Xeon).", "melt, quench and vibrations of the glass with PET-MAD, 6 runs (116 atoms): 2,537 to 2,732 s each on 4 vCPUs (AMD EPYC).", "r²SCAN relaxation of the glass in our DFT code, 6 runs (116 atoms): 136 to 487 s each on 16 vCPUs (AMD EPYC, Intel Xeon).", "levels of the glass in our DFT code, once with HSE06 and twice with dielectric-dependent PBE0, 6 runs (116 atoms): 236 to 790 s each on 16 vCPUs (AMD EPYC, Intel Xeon).", "melt and quench of the insulator on the channel with PET-MAD, 10 runs (296 atoms): 778 to 2,028 s each on 16 vCPUs (AMD EPYC, Intel Xeon).", "r²SCAN relaxation of the stack in our DFT code, 10 runs (392 atoms): 199 to 335 s each on 16 vCPUs (AMD EPYC, Intel Xeon)."]}